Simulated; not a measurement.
{"formula": "Ce2CuS4", "space_group": "P2_1/m", "property": "Bader charges", "method": {"name": "r²SCAN, with Bader's analysis of the density", "program": "our DFT code", "known_error": "In our tests on over 100 crystals, our DFT code's and VASP's mean charges of an element differed by 0.01 e in the median, and by about 0.3 e at most, in perchlorates, where our DFT code's match a calculation with all the electrons."}, "notes": ["Sites are numbered by element in the order of the structure's list, and are given only where an element's atoms differ by 0.05 e or more.", "A Bader charge is not an oxidation state: in a salt it's usually smaller, and in an alloy it also counts how the atoms share the space.", "Our own script averages the atoms' charges, and gives any maximum of the density on a bond between two like atoms of a non-metal or metalloid to those atoms.", "Electrons between the atoms, as in an electride, count as an atom's unless the density has a maximum there.", "The remaining notes are on the crystal's structure and ground state.", "r²SCAN leaves the 4f electron of trivalent Ce at the Fermi level, which can make an insulator a metal. A partly filled 4f shell has several states in r²SCAN, and a calculation can end in one that is up to 0.1 eV per atom above the lowest.", "r²SCAN can give a metal moments that are too large, or that the real one lacks, and can choose the wrong order."], "values": {"mean_charges_e": {"Ce": 1.89, "Cu": 0.49, "S": -1.07}, "charges_of_unlike_sites_e": {"S1": -1.16, "S2": -1.16, "S3": -0.97}, "mean_basin_volumes_Å3": {"Ce": 19.5, "Cu": 12.0, "S": 24.6}}, "structure": {"cell": {"a": 6.702, "b": 5.796, "c": 8.057, "beta": 107.41}, "sites": [["Ce", "2e", 0.2525, 0.25, 0.0624], ["Ce", "2e", 0.2696, 0.25, 0.5681], ["Cu", "2e", 0.7559, 0.25, 0.1895], ["S", "2e", 0.5693, 0.25, 0.3841], ["S", "2e", 0.5761, 0.25, 0.9015], ["S", "4f", 0.0126, 0.5123, 0.2573]], "relaxed_in": "r²SCAN", "starting_structure": "a calculated one from the Alexandria database"}, "ground_state": {"method": "r²SCAN", "program": "our DFT code", "energy_above_hull_meV_per_atom": 34, "magnetic_order": "ferrimagnetic", "kind_of_order_is_decided_in_this_method": false}, "notes_on_the_results": {"notes": ["The remaining notes are on the crystal's structure and ground state.", "Another structure of this formula, one built by analogy with a form of La₂CuS₄, in space group P2_1/c, lies 13 meV per atom below the crystal."]}, "run_times": {"this_property": ["Our DFT code, r²SCAN single point with Bader charges (14 atoms, 288 k-points, spin-polarised): 7.2 min on 16 vCPUs (Intel Xeon)."]}}